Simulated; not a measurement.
{"formula": "Sr3Au2Ga9", "space_group": "Immm", "property": "Mössbauer parameters", "of": {"nucleus": "197Au"}, "method": {"name": "r²SCAN", "program": "dft", "known_error": "Those of linear gold(I) were 11 to 38% too small, and those of square-planar gold(III) up to 1.9 mm/s off, most of all where the measured one is near zero."}, "notes": ["Spin–orbit coupling is left out, which can move the gradients at and beside Au. In our tests it moved some heavy elements' by next to nothing, and Bi's in Bi₂Se₃ by over half.", "The line was fitted to shifts from −1.47 to +2.45 mm/s, so one outside that range may be further off."], "structure": {"cell": {"a": 4.433, "b": 10.042, "c": 13.071}, "sites": [["Sr", "2a", 0, 0, 0], ["Sr", "4i", 0, 0, 0.3135], ["Au", "4h", 0, 0.2203, 0.5], ["Ga", "2d", 0.5, 0, 0.5], ["Ga", "8l", 0, 0.2749, 0.1402], ["Ga", "8l", 0, 0.3693, 0.3339]], "relaxed_in": "r²SCAN", "starting_structure": "a calculated one from the Alexandria database"}, "values": {"sites": {"Au": {"isomer_shift_mm_per_s": null, "quadrupole_splitting_mm_per_s": -0.95, "Vzz_1e21_V_per_m2": -8.37, "asymmetry": 0.69, "Vzz_axis": "along c"}}}, "ground_state": {"method": "r²SCAN", "program": "dft", "energy_above_hull_meV_per_atom": 92, "magnetic_order": "none"}, "notes_on_the_results": {"notes": ["The parameters are for atoms at rest. Velocities are for the γ ray of 77.3 keV. The splitting has the sign of eQVzz, for the ground level's tabulated quadrupole moment Q of +547 mb (Stone, IAEA, INDC(NDS)-0833, 2021).", "At Au the isomer shift comes out as +2.75 mm/s.", "By Löwdin's projections in the DFT code, Au's d orbitals hold 9.59 electrons, and dxy + dx²−y² − (dxz + dyz)/2 − dz² is +0.04, with z along the axis of Vzz. These counts move charge from anions to cations, so they compare only between sites with like neighbours, and to about 0.03 electron. A positive imbalance makes Vzz more positive, but uneven p orbitals, which aren't counted, often outweigh it.", "The isomer shift is against a source in Pt, from the density at the nucleus by a straight line that is fitted to the measured shifts of 12 sites. It misses those by nearly a fifth of their range, so the shift isn't given as a value."]}, "run_times": {"this_property": ["r²SCAN single point with electric field gradients (14 atoms, 675 k-points): 2.5 min on 4 vCPUs (Intel Xeon).", "r²SCAN single point with electric field gradients on a coarser k-mesh as a check (14 atoms, 324 k-points): 24 s on 4 vCPUs (Intel Xeon).", "r²SCAN single point (14 atoms, 324 k-points): 24 s on 16 vCPUs (Intel Xeon).", "Together these used 18 vCPU-minutes."]}}